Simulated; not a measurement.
{"formula": "WSi2", "space_group": "I4/mmm", "property": "dilute substitutional solute", "of": {"solute": "B", "on_the_site_of": "Si"}, "method": {"name": "r²SCAN supercell, relaxed in a fixed cell and corrected for its strain", "program": "dft", "known_error": "In pure non-magnetic metals, plain r²SCAN missed 22 measured heats of solution by 0.13 eV on average and up to 0.5, 32 changes of volume by 0.6 Å³ and up to 3.8, with transition metals' the worst, and 18 bindings with a vacancy by 0.07 eV and up to 0.2, and all three heats at saturation were 0.3 to 0.7 eV too high; no compound was checked."}, "notes": ["One atom of B took the place of one of Si in a supercell of 60 atoms that repeats every 10.2 Å, and the atoms were relaxed in the fixed cell.", "No site between the atoms was calculated, and B usually prefers one in a metal. Each relaxation kept its starting symmetry, so a lower form with less would have been missed. Zero-point motion and the entropy of vibrations are left out.", "The values leave out spin–orbit coupling."], "caution": "Some of these results are doubtful; see the notes after them.", "values": {"replaces": "Si", "heat_of_solution_from_its_element_eV": 1.03, "chemical_potential_of_the_replaced_atom_for_that_heat_from_its_element_eV": -0.46, "heat_of_solution_at_saturation_eV": 1.57, "change_of_volume_Å3_per_solute_atom": -5.2, "strongest_binding_with_a_neighbouring_vacancy_that_is_not_rare_at_that_chemical_potential_eV": null}, "structure": {"cell": {"a": 3.212, "c": 7.803}, "sites": [["W", "2a", 0, 0, 0], ["Si", "4e", 0, 0, 0.3349]], "relaxed_in": "r²SCAN", "starting_structure": "a measured one from the Crystallography Open Database"}, "ground_state": {"method": "r²SCAN", "program": "dft", "energy_above_hull_meV_per_atom": 0, "magnetic_order": "none"}, "notes_on_the_results": {"notes": ["With a vacancy of Si at 2.58 Å, a check fails. The electrons or holes that it frees crowd the bands of so small a supercell, which can make its energy far too high. So any figure below for the binding energy is only as calculated, and doesn't count as a value.", "Its heat of solution on Si is 1.03 eV, counted from α-rhombohedral B (space group R-3m). That is for the growth of the host that favours the solute most, with a chemical potential, counted from the element at 0 K, of −0.46 eV for Si, in equilibrium with solid W₃Si₄ from Alexandria. At saturation the heat on Si is 1.57 eV, with chemical potentials, counted from the elements at 0 K, of −0.34 eV for B and −0.26 eV for Si, in equilibrium with solid WB₂ from our own calculations. That heat depends on how stable solid WB₂ really is, for which only a predicted structure was used. The higher that is, the less dissolves there. The other elements' sites weren't calculated, and may be cheaper.", "Relaxing moves the nearest atoms: 5 Si by 0.07 Å inwards on average; 5 W by 0.02 Å inwards on average. By the cell's stress and the host's bulk modulus, each atom of B would shrink the crystal by 5.2 Å³, or 39% of a mean atom's volume. For the fixed cell's strain, 0.02 eV has been taken off its energy there. No moment was put on the solute.", "Its binding energy with a vacancy of Si at 2.58 Å is −0.17 eV, so they repel. There the B, which is on Si, moves 1.28 Å towards the empty site, which is 50% of the way. With other neighbours it is 0.19 eV for W at 2.61 Å, −0.23 eV for W at 2.61 Å and −0.47 eV for Si at 2.63 Å. Each is counted from the solute and the vacancy in cells of their own, with every cell corrected for its strain. A lone vacancy takes 1.91 eV on Si and 3.13 eV on W, in the growth for which the heat of solution is given. A kind that takes over 0.3 eV more than the cheapest is rare, and its binding doesn't count.", "The remaining notes are on the crystal's structure and ground state.", "Learned potentials relaxed some other structures of this formula and put them higher, and DFT didn't calculate them, so one may still be lower."]}, "run_times": {"this_property": ["Choice of a supercell: 3 s on 16 vCPUs (AMD EPYC).", "r²SCAN single point (3 atoms, 4,000 k-points): 46 s on 4 vCPUs (Intel Xeon 6975P-C).", "r²SCAN single point, 16 runs: from 13 s (3 atoms, 4,000 k-points) to 4.1 min (59 atoms, 200 k-points) on 16 vCPUs (AMD EPYC), summing to 22 min.", "r²SCAN relaxation in a fixed cell, 14 runs (3×3×3 k-mesh): from 20 s (59 atoms, 6 steps) to 68 s (59 atoms, 7 steps) on 16 vCPUs (AMD EPYC), summing to 9.2 min.", "Together these used 8.3 vCPU-hours.", "Its runs, timed or not, include those on the perfect crystal, but not any shared ones behind its elements' energies and its competing phases."]}}